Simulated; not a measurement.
{"material": "PdIn on AlN(0001)", "family": "contacts to nitride semiconductors", "design": {"semiconductor": "AlN", "face": "(0001)", "contact": "PdIn"}, "name": "PdIn on AlN(0001)", "semiconductor": "AlN", "semiconductor_face": "(0001)", "contact": "PdIn", "contact_structure": "CsCl type", "contact_space_group": "Pm-3m", "spin": "none, so any magnetic order is left out", "terminating_element": null, "segregated_element": null, "method": "Periodic cells of alternating semiconductor and contact, each with two interfaces and its own orientation of the contact, which takes the strain. The learned potential PET-MAD chose each cell's endings and arrangement. Our DFT code then relaxed all but the semiconductor's middle in r²SCAN (PAW, 480 eV). A barrier joins r²SCAN's Fermi level to the bulk's HSE06 band edges through the electrostatic potential in that middle, with spin–orbit coupling in the valence edge. It is the named face's, and the interface energy is the mean of that face's and the opposite one's. The interface energy is against the bulk semiconductor and the strained contact, whose strain energy is the learned potential's, at the chemical potentials given, which are in the middle of any range that is left free, and against the pure element for any added atoms. That with no reservoir has each cell at the potentials that favour it least, of those that the two crystals allow. A relaxation has settled once its forces are under 0.12 eV/Å and the next step promises under 0.03 eV, or once they are under 0.35 eV/Å and two steps have gained under 0.03 eV.", "check_against_measurements": {"summary": "This method failed its comparison with measurements on such contacts. Against published electron barriers of 13 contacts on GaN and AlN, it was 1.16 eV off (root mean square), though studies of n-type and p-type layers differ by more than that among themselves. Within one study, the difference between two contacts was 1.00 eV off, which is worse than the 0.42 eV of predicting none. AlGaN₂, BN, most compounds and interface energies are unchecked. That comparison came before the search was made to favour stoichiometric faces, and a rerun of most of its cases was still worse than predicting none. The calculated gaps of GaN and AlN are 3.15 and 5.61 eV, against a measured 3.43 (Liu et al., MRS Proceedings) and 6.02 (Physical Review B 82, 075208, 2010). So these values are this method's, and aren't known to be a real contact's.", "properties": {}}, "notes": ["on this polar face the barrier is rough, as the potential's slope in the semiconductor's middle is followed in a straight line to the face", "every interface is clean and at 0 K; the search lets the outer 3 to 4 Å of each crystal mix, which for a reactive metal can take up most or all of the contact, as that may be only 11 Å thick", "the search is short and can miss the lowest arrangement, and the barriers have no image lowering or band bending", "the k-mesh is shifted to leave out the zone's centre, so states at a band's very edge aren't sampled; a negative barrier means that the Fermi level lies in the band, and its size is rough", "VASP supplied the band edges' small steps from the k-mesh to the true extrema, and the spin–orbit shift", "in choosing the cells, any more or less N than a stoichiometric face has was priced at whichever end of the semiconductor's range of chemical potentials favours it least", "the search could add or remove outer atoms, so the element that meets the contact needn't be the one that usually ends this face"], "electron_barrier_eV": 2.65, "hole_barrier_eV": 2.95, "hse06_band_gap_eV": 5.61, "interface_energy_J_per_m2": 2.06, "interface_energy_with_no_reservoir_J_per_m2": 2.08, "values_are": "means over the cells", "cells_without_a_result": 0, "barrier_standard_error_eV": 0.16, "barrier_standard_error_is": "from the 0.27 eV by which such a contact's cells usually scatter", "chemical_potentials_against_the_elements_eV": {"Al": -1.63, "N": -1.63, "Pd": -0.57, "In": -0.57}, "cells": [{"contact_face": "(110)", "contact_strains_percent": [4.0, -6.9], "area_angstrom2": 58.5, "formula": "Al63In23N63Pd24", "electron_barrier_eV": 2.79, "hole_barrier_eV": 2.82, "interface_energy_J_per_m2": 1.82, "rough_electron_barrier_at_the_opposite_face_eV": 3.78, "k_mesh": [6, 4, 1], "largest_force_eV_per_angstrom": 0.112, "relaxation_settled": true, "thickest_mixed_layer_angstrom": 0.0, "contact_atoms": 47, "contact_atoms_over_3.6_angstrom_from_the_semiconductors": 32, "structure_from_the_learned_potential": {"lattice_angstrom": [[0.0, 5.38, 0.0], [-10.871, -2.69, 0.0], [-4.876, -0.195, 36.916]], "species": ["In", "In", "In", "In", "Pd", "Pd", "Pd", "Pd", "Pd", "Pd", "Pd", "In", "In", "In", "In", "N", "N", "N", "N", "N", "N", "N", "Al", "Al", "Al", "Al", "Al", "Al", "Al", "N", "N", "N", "N", "N", "N", "N", "Al", "Al", "Al", "Al", "Al", "Al", "Al", "N", "N", "N", "N", "N", "N", "N", "Al", "Al", "Al", "Al", "Al", "Al", "Al", "N", "N", "N", "N", "N", "N", "N", "Al", "Al", "Al", "Al", "Al", "Al", "Al", "N", "N", "N", "N", "N", "N", "N", "Al", "Al", "Al", "Al", "Al", "Al", "Al", "N", "N", "N", "N", "N", "N", "N", "Al", "Al", "Al", "Al", "Al", "Al", "Al", "N", "N", "N", "N", "N", "N", "N", "Al", "Al", "Al", "Al", "Al", "Al", "Al", "N", "N", "N", "N", "N", "N", "N", "Al", "Al", "Al", "Al", "Al", "Al", "Al", "N", "N", "N", "N", "N", "N", "N", "Al", "Al", "Al", "Al", "Al", "Al", "Al", "Pd", "Pd", "Pd", "Pd", "Pd", "In", "In", "In", "In", "Pd", "Pd", "In", "Pd", "In", "In", "Pd", "Pd", "Pd", "Pd", "Pd", "In", "In", "In", "In", "Pd", "Pd", "Pd", "Pd", "In", "In", "In", "In"], "cartesian_positions_angstrom": [[-0.331, 5.188, -14.794], [-8.297, -1.044, -14.683], [-5.67, 1.348, -14.738], [-2.923, 3.622, -14.759], [-5.603, 4.025, -14.95], [-0.091, 2.489, -14.529], [-2.839, 0.969, -14.554], [-8.552, 1.651, -14.491], [-4.537, 2.648, -12.547], [-6.522, -0.016, -12.522], [-10.289, -2.378, -12.39], [-1.618, 2.174, -12.349], [-9.427, 0.305, -12.28], [-7.29, 2.729, -12.279], [-3.83, -0.092, -12.287], [-10.853, -2.68, -10.259], [-4.656, 2.671, -10.267], [-6.223, -0.006, -10.265], [-1.56, 2.654, -10.258], [-3.137, -0.022, -10.238], [-7.742, 2.699, -10.169], [-9.325, 0.03, -10.166], [-1.543, 4.48, -9.746], [-6.181, 1.765, -9.658], [-3.139, 1.783, -9.665], [-7.749, -0.875, -9.649], [-10.869, -0.916, -9.646], [-4.7, -0.941, -9.657], [-9.32, 1.834, -9.626], [-1.551, 4.478, -7.816], [-3.107, 1.788, -7.77], [-6.203, 1.784, -7.753], [-0.004, 1.795, -7.757], [-4.667, -0.907, -7.76], [-7.765, -0.891, -7.75], [-9.318, 1.803, -7.739], [-3.102, -0.011, -7.193], [-1.557, 2.695, -7.184], [-0.011, -0.001, -7.175], [-7.757, 2.692, -7.169], [-9.319, 0.004, -7.166], [-4.657, 2.682, -7.165], [-6.211, -0.003, -7.159], [-9.319, -0.001, -5.268], [-6.211, -0.001, -5.264], [-7.763, 2.688, -5.269], [-3.103, -0.005, -5.286], [-4.656, 2.687, -5.268], [-0.007, -0.001, -5.275], [-1.556, 2.691, -5.281], [-0.003, 1.793, -4.684], [-7.766, -0.898, -4.68], [-9.32, 1.794, -4.684], [-4.656, -0.898, -4.682], [-6.211, 1.793, -4.678], [-1.555, 4.481, -4.681], [-3.104, 1.788, -4.685], [0.0, 1.793, -2.781], [-7.765, -0.897, -2.781], [-9.318, 1.793, -2.781], [-4.659, -0.897, -2.781], [-6.212, 1.793, -2.781], [-1.553, 4.483, -2.781], [-3.106, 1.793, -2.781], [-9.318, 0.0, -2.193], [-6.212, 0.0, -2.193], [-7.765, 2.69, -2.193], [-3.106, 0.0, -2.193], [-4.659, 2.69, -2.193], [0.0, 0.0, -2.193], [-1.553, 2.69, -2.193], [-9.318, 0.0, -0.294], [-6.212, 0.0, -0.294], [-7.765, 2.69, -0.294], [-3.106, 0.0, -0.294], [-4.659, 2.69, -0.294], [0.0, 0.0, -0.294], [-1.553, 2.69, -0.294], [0.0, 1.793, 0.294], [-7.765, -0.897, 0.294], [-9.318, 1.793, 0.294], [-4.659, -0.897, 0.294], [-6.212, 1.793, 0.294], [-1.553, 4.483, 0.294], [-3.106, 1.793, 0.294], [0.0, 1.793, 2.193], [-7.765, -0.897, 2.193], [-9.318, 1.793, 2.193], [-4.659, -0.897, 2.193], [-6.212, 1.793, 2.193], [-1.553, 4.483, 2.193], [-3.106, 1.793, 2.193], [-9.318, 0.0, 2.781], [-6.212, 0.0, 2.781], [-7.765, 2.69, 2.781], [-3.106, 0.0, 2.781], [-4.659, 2.69, 2.781], [0.0, 0.0, 2.781], [-1.553, 2.69, 2.781], [-9.317, 0.002, 4.695], [-6.214, -0.001, 4.688], [-7.768, 2.693, 4.684], [-3.102, -0.003, 4.688], [-4.661, 2.687, 4.697], [0.001, 0.002, 4.685], [-1.551, 2.69, 4.688], [0.0, 1.792, 5.267], [-7.766, -0.898, 5.27], [-9.319, 1.8, 5.267], [-4.659, -0.892, 5.254], [-6.225, 1.791, 5.259], [-1.546, 4.482, 5.264], [-3.1, 1.79, 5.257], [-4.655, -0.893, 7.168], [-3.099, 1.786, 7.174], [-9.319, 1.808, 7.177], [-6.234, 1.79, 7.174], [-0.001, 1.793, 7.18], [-1.541, 4.481, 7.18], [-7.762, -0.896, 7.192], [-4.67, 2.681, 7.678], [-9.323, 0.018, 7.73], [-3.092, -0.012, 7.731], [-6.207, 0.001, 7.742], [-1.547, 2.692, 7.749], [-10.865, -2.684, 7.773], [-7.778, 2.694, 7.777], [-4.681, 2.658, 9.583], [-9.326, 0.04, 9.634], [-3.095, -0.022, 9.674], [-1.569, 2.681, 9.686], [-6.18, -0.008, 9.69], [-10.87, -2.668, 9.709], [-7.777, 2.712, 9.734], [-3.145, 1.778, 10.168], [-4.625, -0.964, 10.218], [-7.792, -0.83, 10.241], [-6.215, 1.791, 10.279], [-10.849, -0.852, 10.29], [-1.519, 4.471, 10.344], [-9.343, 1.787, 10.394], [-4.72, 2.723, 12.385], [-10.75, 1.004, 12.629], [-8.024, 0.392, 12.576], [-10.261, -1.747, 12.616], [-2.639, -0.644, 12.658], [-7.548, 3.081, 12.873], [-2.026, 2.03, 12.852], [-5.278, 0.051, 12.926], [-0.928, -0.122, 14.837], [-3.63, 0.852, 15.175], [-9.026, 2.262, 15.151], [-9.379, -0.408, 14.867], [-6.621, -1.079, 15.28], [-3.837, 3.539, 15.089], [-6.389, 1.58, 15.251], [-1.21, 2.609, 15.387], [-7.711, 0.676, 17.596], [-5.182, 2.565, 17.543], [-10.694, -1.716, 17.286], [-2.306, 4.463, 17.435], [-7.953, 3.344, 17.472], [-5.024, -0.144, 17.512], [-10.477, 1.011, 17.43], [-2.479, 1.767, 17.6], [-6.515, -1.12, 19.696], [-3.686, 0.741, 19.935], [-9.058, 2.28, 19.868], [-1.144, 2.706, 19.99], [-6.39, 1.571, 19.929], [-3.778, 3.442, 19.886], [-9.23, -0.407, 19.772], [-0.962, 0.005, 19.733]]}, "structure_relaxed_in_r2scan": {"lattice_angstrom": [[0.0, 5.38, 0.0], [-10.871, -2.69, 0.0], [-4.907, -0.147, 36.965]], "species": ["In", "In", "In", "In", "Pd", "Pd", "Pd", "Pd", "Pd", "Pd", "Pd", "In", "In", "In", "In", "N", "N", "N", "N", "N", "N", "N", "Al", "Al", "Al", "Al", "Al", "Al", "Al", "N", "N", "N", "N", "N", "N", "N", "Al", "Al", "Al", "Al", "Al", "Al", "Al", "N", "N", "N", "N", "N", "N", "N", "Al", "Al", "Al", "Al", "Al", "Al", "Al", "N", "N", "N", "N", "N", "N", "N", "Al", "Al", "Al", "Al", "Al", "Al", "Al", "N", "N", "N", "N", "N", "N", "N", "Al", "Al", "Al", "Al", "Al", "Al", "Al", "N", "N", "N", "N", "N", "N", "N", "Al", "Al", "Al", "Al", "Al", "Al", "Al", "N", "N", "N", "N", "N", "N", "N", "Al", "Al", "Al", "Al", "Al", "Al", "Al", "N", "N", "N", "N", "N", "N", "N", "Al", "Al", "Al", "Al", "Al", "Al", "Al", "N", "N", "N", "N", "N", "N", "N", "Al", "Al", "Al", "Al", "Al", "Al", "Al", "Pd", "Pd", "Pd", "Pd", "Pd", "In", "In", "In", "In", "Pd", "Pd", "In", "Pd", "In", "In", "Pd", "Pd", "Pd", "Pd", "Pd", "In", "In", "In", "In", "Pd", "Pd", "Pd", "Pd", "In", "In", "In", "In"], "cartesian_positions_angstrom": [[-0.291, 5.201, -14.849], [-8.259, -1.01, -14.652], [-5.629, 1.375, -14.732], [-2.899, 3.59, -14.738], [-5.572, 4.052, -14.941], [-0.075, 2.505, -14.562], [-2.795, 0.929, -14.535], [-8.54, 1.685, -14.469], [-4.498, 2.606, -12.528], [-6.568, 0.057, -12.511], [-10.357, -2.4, -12.397], [-1.617, 2.153, -12.349], [-9.464, 0.308, -12.275], [-7.28, 2.778, -12.275], [-3.859, -0.122, -12.296], [-10.852, -2.678, -10.23], [-4.658, 2.679, -10.235], [-6.222, -0.001, -10.231], [-1.558, 2.656, -10.249], [-3.142, -0.021, -10.234], [-7.735, 2.707, -10.156], [-9.327, 0.035, -10.154], [-1.545, 4.483, -9.744], [-6.182, 1.771, -9.654], [-3.138, 1.786, -9.67], [-7.752, -0.869, -9.648], [-10.869, -0.911, -9.646], [-4.7, -0.934, -9.646], [-9.316, 1.838, -9.63], [-1.555, 4.478, -7.801], [-3.105, 1.787, -7.76], [-6.205, 1.787, -7.738], [-0.004, 1.797, -7.744], [-4.667, -0.905, -7.742], [-7.768, -0.888, -7.736], [-9.316, 1.805, -7.729], [-3.103, -0.009, -7.191], [-1.558, 2.695, -7.184], [-0.011, -0.001, -7.18], [-7.757, 2.695, -7.169], [-9.32, 0.007, -7.167], [-4.656, 2.682, -7.167], [-6.213, -0.0, -7.16], [-9.32, 0.001, -5.261], [-6.211, -0.001, -5.257], [-7.763, 2.691, -5.261], [-3.103, -0.002, -5.277], [-4.656, 2.688, -5.262], [-0.007, -0.0, -5.27], [-1.556, 2.693, -5.274], [-0.003, 1.794, -4.689], [-7.766, -0.896, -4.684], [-9.32, 1.795, -4.689], [-4.656, -0.898, -4.687], [-6.211, 1.793, -4.684], [-1.555, 4.482, -4.685], [-3.104, 1.79, -4.688], [0.0, 1.793, -2.781], [-7.765, -0.897, -2.781], [-9.318, 1.793, -2.781], [-4.659, -0.897, -2.781], [-6.212, 1.793, -2.781], [-1.553, 4.483, -2.781], [-3.106, 1.793, -2.781], [-9.318, 0.0, -2.193], [-6.212, 0.0, -2.193], [-7.765, 2.69, -2.193], [-3.106, 0.0, -2.193], [-4.659, 2.69, -2.193], [0.0, 0.0, -2.193], [-1.553, 2.69, -2.193], [-9.318, 0.0, -0.294], [-6.212, 0.0, -0.294], [-7.765, 2.69, -0.294], [-3.106, 0.0, -0.294], [-4.659, 2.69, -0.294], [0.0, 0.0, -0.294], [-1.553, 2.69, -0.294], [0.0, 1.793, 0.294], [-7.765, -0.897, 0.294], [-9.318, 1.793, 0.294], [-4.659, -0.897, 0.294], [-6.212, 1.793, 0.294], [-1.553, 4.483, 0.294], [-3.106, 1.793, 0.294], [0.0, 1.793, 2.193], [-7.765, -0.897, 2.193], [-9.318, 1.793, 2.193], [-4.659, -0.897, 2.193], [-6.212, 1.793, 2.193], [-1.553, 4.483, 2.193], [-3.106, 1.793, 2.193], [-9.318, 0.0, 2.781], [-6.212, 0.0, 2.781], [-7.765, 2.69, 2.781], [-3.106, 0.0, 2.781], [-4.659, 2.69, 2.781], [0.0, 0.0, 2.781], [-1.553, 2.69, 2.781], [-9.316, 0.0, 4.688], [-6.214, -0.002, 4.682], [-7.767, 2.692, 4.679], [-3.102, -0.004, 4.681], [-4.661, 2.685, 4.689], [0.001, -0.001, 4.679], [-1.551, 2.688, 4.68], [0.0, 1.79, 5.271], [-7.765, -0.9, 5.277], [-9.318, 1.798, 5.273], [-4.658, -0.895, 5.261], [-6.224, 1.79, 5.268], [-1.546, 4.48, 5.271], [-3.099, 1.788, 5.265], [-4.656, -0.897, 7.16], [-3.097, 1.783, 7.167], [-9.318, 1.804, 7.171], [-6.232, 1.786, 7.171], [-0.0, 1.788, 7.169], [-1.541, 4.476, 7.171], [-7.762, -0.9, 7.185], [-4.667, 2.678, 7.701], [-9.324, 0.011, 7.746], [-3.092, -0.016, 7.749], [-6.206, -0.005, 7.762], [-1.543, 2.687, 7.767], [-10.866, -2.689, 7.786], [-7.778, 2.69, 7.795], [-4.671, 2.66, 9.585], [-9.331, 0.024, 9.626], [-3.094, -0.026, 9.657], [-1.556, 2.677, 9.677], [-6.183, -0.013, 9.68], [-10.874, -2.682, 9.692], [-7.78, 2.703, 9.726], [-3.131, 1.774, 10.184], [-4.625, -0.957, 10.238], [-7.794, -0.836, 10.264], [-6.212, 1.787, 10.284], [-10.845, -0.872, 10.314], [-1.524, 4.465, 10.358], [-9.352, 1.773, 10.395], [-4.778, 2.666, 12.423], [-10.749, 0.957, 12.64], [-7.996, 0.433, 12.576], [-10.264, -1.794, 12.635], [-2.629, -0.671, 12.68], [-7.561, 3.098, 12.88], [-2.072, 2.013, 12.858], [-5.275, 0.005, 12.954], [-0.924, -0.078, 14.844], [-3.61, 0.891, 15.192], [-9.009, 2.234, 15.176], [-9.37, -0.428, 14.877], [-6.643, -1.089, 15.263], [-3.842, 3.581, 15.142], [-6.357, 1.575, 15.277], [-1.205, 2.66, 15.37], [-7.753, 0.612, 17.615], [-5.13, 2.585, 17.553], [-10.652, -1.68, 17.269], [-2.318, 4.513, 17.488], [-7.918, 3.284, 17.512], [-5.04, -0.118, 17.568], [-10.495, 1.053, 17.424], [-2.44, 1.814, 17.63], [-6.611, -1.162, 19.823], [-3.597, 0.824, 20.03], [-9.062, 2.232, 19.976], [-1.165, 2.84, 20.129], [-6.37, 1.545, 19.931], [-3.802, 3.511, 19.901], [-9.288, -0.441, 19.76], [-0.921, 0.119, 19.743]]}}, {"contact_face": "(111)", "contact_strains_percent": [0.8, 0.8], "area_angstrom2": 75.2, "formula": "Al81In28N81Pd28", "electron_barrier_eV": 2.39, "hole_barrier_eV": 3.21, "interface_energy_J_per_m2": 2.18, "rough_electron_barrier_at_the_opposite_face_eV": 3.58, "k_mesh": [4, 4, 1], "largest_force_eV_per_angstrom": 0.041, "relaxation_settled": true, "thickest_mixed_layer_angstrom": 0.0, "contact_atoms": 56, "contact_atoms_over_3.6_angstrom_from_the_semiconductors": 37, "structure_from_the_learned_potential": {"lattice_angstrom": [[9.318, 0.0, 0.0], [-4.659, 8.069, 0.0], [3.934, -3.047, 36.488]], "species": ["Pd", "Pd", "Pd", "Pd", "In", "In", "In", "In", "Pd", "Pd", "Pd", "Pd", "In", "In", "In", "In", "N", "N", "N", "N", "N", "N", "N", "N", "N", "Al", "Al", "Al", "Al", "Al", "Al", "Al", "Al", "Al", "N", "N", "N", "N", "N", "N", "N", "N", "N", "Al", "Al", "Al", "Al", "Al", "Al", "Al", "Al", "Al", "N", "N", "N", "N", "N", "N", "N", "N", "N", "Al", "Al", "Al", "Al", "Al", "Al", "Al", "Al", "Al", "N", "N", "N", "N", "N", "N", "N", "N", "N", "Al", "Al", "Al", "Al", "Al", "Al", "Al", "Al", "Al", "N", "N", "N", "N", "N", "N", "N", "N", "N", "Al", "Al", "Al", "Al", "Al", "Al", "Al", "Al", "Al", "N", "N", "N", "N", "N", "N", "N", "N", "N", "Al", "Al", "Al", "Al", "Al", "Al", "Al", "Al", "Al", "N", "N", "N", "N", "N", "N", "N", "N", "N", "Al", "Al", "Al", "Al", "Al", "Al", "Al", "Al", "Al", "N", "N", "N", "N", "N", "N", "N", "N", "N", "Al", "Al", "Al", "Al", "Al", "Al", "Al", "Al", "Al", "N", "N", "N", "N", "N", "N", "N", "N", "N", "Al", "Al", "Al", "Al", "Al", "Al", "Al", "Al", "Al", "Pd", "Pd", "Pd", "Pd", "Pd", "Pd", "Pd", "In", "In", "In", "In", "Pd", "In", "In", "In", "In", "Pd", "Pd", "Pd", "Pd", "In", "In", "In", "In", "Pd", "Pd", "Pd", "Pd", "In", "In", "In", "In", "Pd", "Pd", "Pd", "Pd", "In", "In", "In", "In"], "cartesian_positions_angstrom": [[6.134, 5.322, -15.048], [1.493, 5.286, -14.708], [3.779, 1.326, -14.706], [8.529, 1.325, -14.561], [1.486, 8.022, -14.168], [3.763, 3.956, -13.746], [-0.775, 3.957, -13.77], [1.495, 0.027, -13.765], [6.151, 2.65, -13.343], [3.823, 6.677, -13.338], [-0.82, 6.692, -13.31], [1.526, 2.668, -12.688], [6.165, 5.339, -12.364], [1.538, 5.61, -11.971], [4.099, 1.198, -11.966], [8.019, 1.038, -11.863], [6.25, 0.022, -10.301], [0.079, 5.388, -10.25], [3.156, 0.059, -10.249], [3.023, 5.378, -10.236], [4.619, 2.614, -10.236], [9.26, 0.043, -10.235], [7.777, 2.613, -10.236], [1.552, 2.686, -10.24], [6.206, 5.372, -10.261], [-3.108, 7.229, -9.774], [-1.502, 4.448, -9.772], [4.598, 4.445, -9.759], [0.031, 7.186, -9.685], [3.096, 7.156, -9.637], [6.195, 1.79, -9.635], [0.047, 1.816, -9.59], [3.047, 1.82, -9.556], [1.55, 4.414, -9.554], [-3.103, 7.182, -7.835], [-1.542, 4.478, -7.834], [4.648, 4.475, -7.824], [0.008, 7.175, -7.773], [3.105, 7.166, -7.742], [6.207, 1.794, -7.741], [0.012, 1.798, -7.709], [3.09, 1.799, -7.691], [1.551, 4.464, -7.69], [-3.105, 5.379, -7.247], [-4.651, 8.06, -7.181], [-1.555, 8.055, -7.181], [-0.012, 5.383, -7.18], [-1.556, 2.699, -7.18], [6.212, -0.001, -7.164], [4.66, 2.699, -7.167], [3.116, 5.374, -7.167], [1.546, 2.684, -7.098], [0.005, -0.006, -5.276], [-1.555, 2.695, -5.276], [-3.106, 5.378, -5.317], [3.103, -0.009, -5.277], [1.551, 2.687, -5.226], [-0.008, 5.38, -5.276], [6.211, -0.002, -5.266], [4.66, 2.695, -5.268], [3.112, 5.376, -5.268], [3.108, 7.171, -4.684], [6.212, 1.795, -4.684], [4.666, 4.486, -4.684], [-3.106, 7.164, -4.688], [-0.008, 1.788, -4.678], [-1.559, 4.486, -4.688], [-0.002, 7.171, -4.682], [3.11, 1.787, -4.678], [1.551, 4.488, -4.678], [3.106, 7.173, -2.781], [6.212, 1.793, -2.781], [4.659, 4.483, -2.781], [-3.106, 7.173, -2.781], [0.0, 1.793, -2.781], [-1.553, 4.483, -2.781], [0.0, 7.173, -2.781], [3.106, 1.793, -2.781], [1.553, 4.483, -2.781], [0.0, 0.0, -2.193], [-1.553, 2.69, -2.193], [-3.106, 5.38, -2.193], [3.106, 0.0, -2.193], [1.553, 2.69, -2.193], [0.0, 5.38, -2.193], [6.212, 0.0, -2.193], [4.659, 2.69, -2.193], [3.106, 5.38, -2.193], [0.0, 0.0, -0.294], [-1.553, 2.69, -0.294], [-3.106, 5.38, -0.294], [3.106, 0.0, -0.294], [1.553, 2.69, -0.294], [0.0, 5.38, -0.294], [6.212, 0.0, -0.294], [4.659, 2.69, -0.294], [3.106, 5.38, -0.294], [3.106, 7.173, 0.294], [6.212, 1.793, 0.294], [4.659, 4.483, 0.294], [-3.106, 7.173, 0.294], [0.0, 1.793, 0.294], [-1.553, 4.483, 0.294], [0.0, 7.173, 0.294], [3.106, 1.793, 0.294], [1.553, 4.483, 0.294], [3.106, 7.173, 2.193], [6.212, 1.793, 2.193], [4.659, 4.483, 2.193], [-3.106, 7.173, 2.193], [0.0, 1.793, 2.193], [-1.553, 4.483, 2.193], [0.0, 7.173, 2.193], [3.106, 1.793, 2.193], [1.553, 4.483, 2.193], [0.0, 0.0, 2.781], [-1.553, 2.69, 2.781], [-3.106, 5.38, 2.781], [3.106, 0.0, 2.781], [1.553, 2.69, 2.781], [0.0, 5.38, 2.781], [6.212, 0.0, 2.781], [4.659, 2.69, 2.781], [3.106, 5.38, 2.781], [-0.001, 0.001, 4.692], [-1.553, 2.689, 4.692], [-3.107, 5.379, 4.693], [3.106, 0.002, 4.692], [1.553, 2.69, 4.691], [0.001, 5.379, 4.692], [6.212, 0.001, 4.692], [4.658, 2.69, 4.691], [3.106, 5.38, 4.69], [3.106, 7.172, 5.26], [6.21, 1.795, 5.26], [4.656, 4.482, 5.264], [-3.106, 7.174, 5.258], [0.001, 1.795, 5.261], [-1.553, 4.483, 5.257], [-0.0, 7.174, 5.257], [3.106, 1.796, 5.265], [1.555, 4.482, 5.263], [3.106, 7.175, 7.182], [-1.553, 4.481, 7.176], [0.003, 7.177, 7.174], [-3.107, 7.176, 7.177], [-0.0, 1.795, 7.184], [6.212, 1.796, 7.183], [1.557, 4.483, 7.18], [4.656, 4.482, 7.181], [3.106, 1.797, 7.182], [0.003, 5.381, 7.725], [9.317, 0.002, 7.727], [6.212, 0.003, 7.727], [7.764, 2.691, 7.729], [6.209, 5.38, 7.726], [3.107, 0.004, 7.733], [3.106, 5.381, 7.749], [1.555, 2.692, 7.75], [4.657, 2.692, 7.753], [-0.005, 5.385, 9.644], [-3.101, 5.384, 9.647], [9.306, 0.006, 9.682], [6.223, 0.008, 9.677], [-1.552, 8.062, 9.658], [7.762, 2.678, 9.686], [3.106, 5.397, 9.681], [1.541, 2.684, 9.681], [4.668, 2.685, 9.686], [-1.553, 4.504, 10.222], [-3.094, 7.164, 10.228], [-0.008, 7.165, 10.235], [3.101, 7.173, 10.276], [0.003, 1.796, 10.272], [6.203, 1.793, 10.278], [1.555, 4.483, 10.285], [4.656, 4.485, 10.294], [3.103, 1.797, 10.299], [-4.354, 7.917, 12.271], [1.194, 7.901, 12.322], [-1.567, 3.07, 12.273], [3.102, 3.623, 12.401], [0.667, 5.016, 12.567], [5.535, 5.029, 12.588], [3.087, 0.832, 12.618], [-1.545, 6.322, 13.077], [0.87, 2.341, 13.195], [5.32, 2.337, 13.213], [3.094, 6.185, 13.212], [7.743, 0.919, 14.314], [0.723, 7.64, 15.008], [-3.83, 7.662, 14.92], [-1.535, 3.677, 14.916], [3.057, 3.606, 15.085], [3.086, 6.376, 15.985], [5.471, 2.245, 15.992], [-1.544, 6.328, 15.908], [0.713, 2.254, 15.986], [5.414, 4.967, 16.663], [7.758, 0.942, 17.056], [0.78, 4.989, 16.863], [3.113, 0.948, 16.868], [0.744, 7.655, 17.891], [3.146, 3.663, 17.811], [-3.826, 7.59, 17.683], [-1.591, 3.723, 17.684], [3.077, 6.35, 18.833], [5.439, 2.258, 18.834], [-1.534, 6.338, 18.814], [0.763, 2.286, 18.731], [3.144, 0.926, 19.805], [0.774, 5.026, 19.798], [7.677, 0.897, 19.961], [5.433, 4.981, 19.448], [0.731, 7.646, 20.836], [3.097, 3.636, 20.544], [-3.878, 7.654, 20.49], [-1.567, 3.652, 20.494]]}, "structure_relaxed_in_r2scan": {"lattice_angstrom": [[9.318, 0.0, 0.0], [-4.659, 8.069, 0.0], [3.926, -3.081, 36.506]], "species": ["Pd", "Pd", "Pd", "Pd", "In", "In", "In", "In", "Pd", "Pd", "Pd", "Pd", "In", "In", "In", "In", "N", "N", "N", "N", "N", "N", "N", "N", "N", "Al", "Al", "Al", "Al", "Al", "Al", "Al", "Al", "Al", "N", "N", "N", "N", "N", "N", "N", "N", "N", "Al", "Al", "Al", "Al", "Al", "Al", "Al", "Al", "Al", "N", "N", "N", "N", "N", "N", "N", "N", "N", "Al", "Al", "Al", "Al", "Al", "Al", "Al", "Al", "Al", "N", "N", "N", "N", "N", "N", "N", "N", "N", "Al", "Al", "Al", "Al", "Al", "Al", "Al", "Al", "Al", "N", "N", "N", "N", "N", "N", "N", "N", "N", "Al", "Al", "Al", "Al", "Al", "Al", "Al", "Al", "Al", "N", "N", "N", "N", "N", "N", "N", "N", "N", "Al", "Al", "Al", "Al", "Al", "Al", "Al", "Al", "Al", "N", "N", "N", "N", "N", "N", "N", "N", "N", "Al", "Al", "Al", "Al", "Al", "Al", "Al", "Al", "Al", "N", "N", "N", "N", "N", "N", "N", "N", "N", "Al", "Al", "Al", "Al", "Al", "Al", "Al", "Al", "Al", "N", "N", "N", "N", "N", "N", "N", "N", "N", "Al", "Al", "Al", "Al", "Al", "Al", "Al", "Al", "Al", "Pd", "Pd", "Pd", "Pd", "Pd", "Pd", "Pd", "In", "In", "In", "In", "Pd", "In", "In", "In", "In", "Pd", "Pd", "Pd", "Pd", "In", "In", "In", "In", "Pd", "Pd", "Pd", "Pd", "In", "In", "In", "In", "Pd", "Pd", "Pd", "Pd", "In", "In", "In", "In"], "cartesian_positions_angstrom": [[6.104, 5.344, -15.038], [1.486, 5.282, -14.649], [3.776, 1.338, -14.661], [8.522, 1.348, -14.518], [1.484, 8.027, -14.195], [3.782, 3.988, -13.788], [-0.802, 3.984, -13.798], [1.487, 0.029, -13.788], [6.133, 2.645, -13.335], [3.809, 6.694, -13.344], [-0.818, 6.714, -13.311], [1.576, 2.702, -12.662], [6.166, 5.356, -12.38], [1.535, 5.585, -11.969], [4.058, 1.228, -11.967], [8.035, 1.056, -11.865], [6.25, 0.023, -10.289], [0.084, 5.391, -10.232], [3.159, 0.068, -10.235], [3.02, 5.382, -10.224], [4.618, 2.614, -10.224], [9.261, 0.051, -10.226], [7.781, 2.616, -10.225], [1.554, 2.69, -10.213], [6.205, 5.376, -10.263], [-3.106, 7.23, -9.775], [-1.504, 4.455, -9.774], [4.602, 4.45, -9.762], [0.031, 7.19, -9.685], [3.097, 7.16, -9.638], [6.196, 1.792, -9.637], [0.048, 1.821, -9.582], [3.048, 1.825, -9.544], [1.552, 4.418, -9.544], [-3.103, 7.183, -7.826], [-1.543, 4.479, -7.825], [4.65, 4.477, -7.816], [0.008, 7.177, -7.764], [3.106, 7.167, -7.735], [6.207, 1.795, -7.735], [0.012, 1.8, -7.698], [3.092, 1.799, -7.677], [1.552, 4.467, -7.677], [-3.105, 5.38, -7.245], [-4.651, 8.061, -7.179], [-1.554, 8.056, -7.179], [-0.012, 5.385, -7.18], [-1.556, 2.7, -7.179], [6.213, 0.0, -7.164], [4.662, 2.701, -7.166], [3.117, 5.376, -7.166], [1.547, 2.686, -7.096], [0.006, -0.006, -5.27], [-1.555, 2.697, -5.27], [-3.106, 5.379, -5.311], [3.104, -0.007, -5.271], [1.551, 2.688, -5.22], [-0.007, 5.381, -5.271], [6.211, -0.0, -5.261], [4.661, 2.696, -5.263], [3.113, 5.378, -5.263], [3.109, 7.172, -4.686], [6.213, 1.796, -4.686], [4.666, 4.487, -4.686], [-3.105, 7.166, -4.689], [-0.007, 1.789, -4.681], [-1.558, 4.487, -4.689], [-0.002, 7.172, -4.684], [3.11, 1.789, -4.682], [1.552, 4.489, -4.682], [3.106, 7.173, -2.781], [6.212, 1.793, -2.781], [4.659, 4.483, -2.781], [-3.106, 7.173, -2.781], [0.0, 1.793, -2.781], [-1.553, 4.483, -2.781], [0.0, 7.173, -2.781], [3.106, 1.793, -2.781], [1.553, 4.483, -2.781], [0.0, 0.0, -2.193], [-1.553, 2.69, -2.193], [-3.106, 5.38, -2.193], [3.106, 0.0, -2.193], [1.553, 2.69, -2.193], [0.0, 5.38, -2.193], [6.212, 0.0, -2.193], [4.659, 2.69, -2.193], [3.106, 5.38, -2.193], [0.0, 0.0, -0.294], [-1.553, 2.69, -0.294], [-3.106, 5.38, -0.294], [3.106, 0.0, -0.294], [1.553, 2.69, -0.294], [0.0, 5.38, -0.294], [6.212, 0.0, -0.294], [4.659, 2.69, -0.294], [3.106, 5.38, -0.294], [3.106, 7.173, 0.294], [6.212, 1.793, 0.294], [4.659, 4.483, 0.294], [-3.106, 7.173, 0.294], [0.0, 1.793, 0.294], [-1.553, 4.483, 0.294], [0.0, 7.173, 0.294], [3.106, 1.793, 0.294], [1.553, 4.483, 0.294], [3.106, 7.173, 2.193], [6.212, 1.793, 2.193], [4.659, 4.483, 2.193], [-3.106, 7.173, 2.193], [0.0, 1.793, 2.193], [-1.553, 4.483, 2.193], [0.0, 7.173, 2.193], [3.106, 1.793, 2.193], [1.553, 4.483, 2.193], [0.0, 0.0, 2.781], [-1.553, 2.69, 2.781], [-3.106, 5.38, 2.781], [3.106, 0.0, 2.781], [1.553, 2.69, 2.781], [0.0, 5.38, 2.781], [6.212, 0.0, 2.781], [4.659, 2.69, 2.781], [3.106, 5.38, 2.781], [-0.002, 0.002, 4.685], [-1.553, 2.69, 4.686], [-3.107, 5.381, 4.686], [3.106, 0.002, 4.686], [1.553, 2.692, 4.686], [0.0, 5.381, 4.685], [6.213, 0.002, 4.686], [4.658, 2.692, 4.685], [3.105, 5.381, 4.686], [3.106, 7.173, 5.269], [6.21, 1.795, 5.267], [4.656, 4.484, 5.271], [-3.108, 7.175, 5.264], [0.001, 1.795, 5.267], [-1.553, 4.484, 5.264], [0.001, 7.175, 5.265], [3.105, 1.797, 5.271], [1.554, 4.484, 5.272], [3.106, 7.174, 7.178], [-1.553, 4.481, 7.167], [0.005, 7.178, 7.169], [-3.111, 7.178, 7.167], [0.0, 1.795, 7.176], [6.211, 1.796, 7.175], [1.553, 4.486, 7.178], [4.655, 4.485, 7.176], [3.105, 1.799, 7.176], [-0.002, 5.384, 7.75], [9.316, 0.003, 7.753], [6.214, 0.004, 7.754], [7.764, 2.691, 7.748], [6.211, 5.382, 7.744], [3.106, 0.002, 7.744], [3.104, 5.381, 7.772], [1.552, 2.694, 7.768], [4.658, 2.693, 7.766], [-0.014, 5.391, 9.65], [-3.096, 5.388, 9.64], [9.305, 0.01, 9.677], [6.227, 0.012, 9.676], [-1.553, 8.059, 9.64], [7.765, 2.678, 9.668], [3.103, 5.387, 9.684], [1.545, 2.691, 9.677], [4.664, 2.69, 9.675], [-1.558, 4.496, 10.266], [-3.093, 7.167, 10.264], [-0.009, 7.176, 10.272], [3.104, 7.168, 10.302], [0.005, 1.8, 10.293], [6.206, 1.801, 10.29], [1.542, 4.49, 10.305], [4.667, 4.49, 10.305], [3.105, 1.789, 10.296], [-4.306, 7.845, 12.356], [1.127, 7.798, 12.423], [-1.552, 3.081, 12.347], [3.13, 3.585, 12.44], [0.68, 4.938, 12.6], [5.573, 4.983, 12.577], [3.098, 0.784, 12.561], [-1.512, 6.293, 13.132], [0.884, 2.277, 13.222], [5.342, 2.281, 13.228], [3.114, 6.149, 13.229], [7.731, 0.873, 14.358], [0.701, 7.617, 15.083], [-3.816, 7.637, 14.987], [-1.533, 3.66, 14.968], [3.048, 3.582, 15.1], [3.077, 6.367, 16.034], [5.481, 2.214, 16.021], [-1.543, 6.294, 15.94], [0.7, 2.223, 16.034], [5.438, 4.951, 16.708], [7.765, 0.922, 17.088], [0.786, 4.96, 16.925], [3.11, 0.932, 16.916], [0.763, 7.648, 17.92], [3.188, 3.699, 17.784], [-3.851, 7.586, 17.735], [-1.582, 3.676, 17.722], [3.077, 6.321, 18.875], [5.419, 2.257, 18.876], [-1.527, 6.333, 18.857], [0.792, 2.282, 18.772], [3.168, 0.887, 19.855], [0.774, 5.056, 19.863], [7.622, 0.848, 19.937], [5.456, 4.985, 19.5], [0.72, 7.626, 20.897], [3.101, 3.61, 20.531], [-3.882, 7.647, 20.501], [-1.57, 3.628, 20.493]]}}, {"contact_face": "(111)", "contact_strains_percent": [2.7, 2.7], "area_angstrom2": 58.5, "formula": "Al63In22N63Pd22", "electron_barrier_eV": 2.77, "hole_barrier_eV": 2.83, "interface_energy_J_per_m2": 2.17, "rough_electron_barrier_at_the_opposite_face_eV": 3.79, "k_mesh": [4, 4, 1], "largest_force_eV_per_angstrom": 0.097, "relaxation_settled": true, "thickest_mixed_layer_angstrom": 0.0, "contact_atoms": 44, "contact_atoms_over_3.6_angstrom_from_the_semiconductors": 28, "structure_from_the_learned_potential": {"lattice_angstrom": [[-1.553, 8.069, 0.0], [-6.212, -5.38, 0.0], [2.659, 1.306, 36.862]], "species": ["Pd", "Pd", "Pd", "In", "In", "In", "Pd", "Pd", "Pd", "In", "In", "In", "Pd", "In", "N", "N", "N", "N", "N", "N", "N", "Al", "Al", "Al", "Al", "Al", "Al", "Al", "N", "N", "N", "N", "N", "N", "N", "Al", "Al", "Al", "Al", "Al", "Al", "Al", "N", "N", "N", "N", "N", "N", "N", "Al", "Al", "Al", "Al", "Al", "Al", "Al", "N", "N", "N", "N", "N", "N", "N", "Al", "Al", "Al", "Al", "Al", "Al", "Al", "N", "N", "N", "N", "N", "N", "N", "Al", "Al", "Al", "Al", "Al", "Al", "Al", "N", "N", "N", "N", "N", "N", "N", "Al", "Al", "Al", "Al", "Al", "Al", "Al", "N", "N", "N", "N", "N", "N", "N", "Al", "Al", "Al", "Al", "Al", "Al", "Al", "N", "N", "N", "N", "N", "N", "N", "Al", "Al", "Al", "Al", "Al", "Al", "Al", "N", "N", "N", "N", "N", "N", "N", "Al", "Al", "Al", "Al", "Al", "Al", "Al", "Pd", "Pd", "Pd", "Pd", "Pd", "Pd", "In", "In", "In", "In", "In", "In", "Pd", "Pd", "Pd", "In", "In", "In", "Pd", "Pd", "Pd", "In", "In", "In", "Pd", "Pd", "Pd", "In", "In", "In"], "cartesian_positions_angstrom": [[-0.984, 0.092, -15.088], [-5.805, -0.808, -15.077], [-4.404, 3.838, -15.849], [-1.912, 2.838, -14.864], [-3.168, -1.654, -14.797], [-6.211, 1.926, -14.492], [-4.832, -3.474, -13.6], [-3.61, 0.782, -13.686], [-2.347, 5.522, -13.657], [-6.152, -0.473, -12.407], [-0.536, 0.248, -12.386], [-4.333, 3.077, -12.384], [-1.624, 2.752, -12.335], [-3.105, -1.847, -11.813], [-6.212, -0.017, -10.28], [-4.645, 2.699, -10.248], [-0.023, 0.009, -10.275], [-4.581, -2.653, -10.194], [-3.182, 5.414, -10.199], [-3.106, -0.095, -10.24], [-1.543, 2.683, -10.19], [-6.215, 1.795, -9.742], [-6.168, -3.548, -9.716], [-1.608, 4.49, -9.725], [-3.09, 1.734, -9.736], [-4.658, 4.457, -9.555], [-4.674, -0.888, -9.585], [-1.54, -0.891, -9.582], [-6.217, 1.791, -7.815], [-6.195, -3.586, -7.788], [-3.11, 1.772, -7.798], [-1.562, 4.494, -7.794], [-4.658, 4.466, -7.692], [-4.672, -0.886, -7.712], [-1.541, -0.889, -7.711], [-1.554, 2.687, -7.221], [-7.747, 2.703, -7.173], [-6.234, 0.008, -7.174], [-4.656, 2.66, -7.176], [-3.098, 5.376, -7.155], [-4.665, -2.69, -7.155], [-3.105, 0.006, -7.156], [-4.662, -2.69, -5.261], [-6.221, 0.004, -5.274], [-3.105, 0.0, -5.262], [-4.66, 2.675, -5.274], [0.009, 0.003, -5.273], [-1.554, 2.688, -5.297], [-3.103, 5.378, -5.261], [-6.216, -3.584, -4.683], [-1.554, 4.477, -4.683], [-4.663, -0.894, -4.683], [-6.212, 1.792, -4.676], [-1.548, -0.896, -4.683], [-3.102, 1.793, -4.683], [-4.66, 4.477, -4.686], [-6.212, -3.586, -2.781], [-1.553, 4.483, -2.781], [-4.659, -0.897, -2.781], [-6.212, 1.793, -2.781], [-1.553, -0.897, -2.781], [-3.106, 1.793, -2.781], [-4.659, 4.483, -2.781], [-4.659, -2.69, -2.193], [-6.212, 0.0, -2.193], [-3.106, 0.0, -2.193], [-4.659, 2.69, -2.193], [0.0, 0.0, -2.193], [-1.553, 2.69, -2.193], [-3.106, 5.38, -2.193], [-4.659, -2.69, -0.294], [-6.212, 0.0, -0.294], [-3.106, 0.0, -0.294], [-4.659, 2.69, -0.294], [0.0, 0.0, -0.294], [-1.553, 2.69, -0.294], [-3.106, 5.38, -0.294], [-6.212, -3.586, 0.294], [-1.553, 4.483, 0.294], [-4.659, -0.897, 0.294], [-6.212, 1.793, 0.294], [-1.553, -0.897, 0.294], [-3.106, 1.793, 0.294], [-4.659, 4.483, 0.294], [-6.212, -3.586, 2.193], [-1.553, 4.483, 2.193], [-4.659, -0.897, 2.193], [-6.212, 1.793, 2.193], [-1.553, -0.897, 2.193], [-3.106, 1.793, 2.193], [-4.659, 4.483, 2.193], [-4.659, -2.69, 2.781], [-6.212, 0.0, 2.781], [-3.106, 0.0, 2.781], [-4.659, 2.69, 2.781], [0.0, 0.0, 2.781], [-1.553, 2.69, 2.781], [-3.106, 5.38, 2.781], [-4.658, -2.692, 4.69], [-6.21, 0.002, 4.69], [-3.102, -0.003, 4.685], [-4.659, 2.69, 4.69], [-0.005, -0.001, 4.683], [-1.555, 2.691, 4.691], [-3.106, 5.385, 4.685], [-6.214, -3.591, 5.258], [-1.557, 4.488, 5.259], [-4.654, -0.896, 5.258], [-6.219, 1.8, 5.26], [-1.553, -0.896, 5.279], [-3.108, 1.786, 5.261], [-4.652, 4.486, 5.262], [-4.651, -0.899, 7.168], [-6.217, -3.592, 7.168], [-6.225, 1.808, 7.171], [-1.555, 4.493, 7.17], [-4.642, 4.488, 7.177], [-3.112, 1.777, 7.175], [-1.552, -0.894, 7.205], [-4.661, 2.69, 7.714], [-1.56, 2.694, 7.705], [-4.659, -2.698, 7.712], [-6.203, 0.009, 7.706], [-3.108, -0.011, 7.779], [-3.096, 5.388, 7.778], [-0.008, 0.009, 7.784], [-4.665, 2.685, 9.629], [-6.179, 0.021, 9.614], [-4.661, -2.726, 9.625], [-1.582, 2.71, 9.616], [-3.125, -0.025, 9.734], [-3.075, 5.383, 9.739], [-0.013, 0.029, 9.743], [-3.12, 1.8, 10.239], [-4.655, 4.465, 10.241], [-1.476, 4.49, 10.234], [-4.695, -0.961, 10.254], [-6.208, 1.799, 10.265], [-6.258, -3.524, 10.263], [-1.555, -0.887, 10.418], [-6.188, -1.721, 12.344], [-4.646, 2.713, 12.362], [-1.95, 1.793, 12.524], [-3.614, -2.562, 12.527], [-6.759, 0.886, 12.599], [-1.457, -0.83, 13.031], [-4.045, 0.117, 13.038], [-2.637, 4.467, 12.997], [-5.554, -4.379, 13.11], [-5.713, 1.783, 14.938], [-1.209, 2.6, 15.016], [-2.844, -2.029, 15.093], [-1.664, 5.336, 15.5], [-3.26, 0.745, 15.811], [-4.864, -3.748, 15.95], [-5.438, -1.018, 16.527], [-0.736, -0.198, 16.514], [-3.865, 3.374, 16.753], [-3.138, -2.084, 17.834], [-6.076, 1.578, 17.705], [-1.414, 2.255, 17.743], [-1.937, 5.144, 18.314], [-3.485, 0.608, 18.653], [-5.025, -3.882, 18.793], [-5.696, -1.141, 19.272], [-0.97, -0.342, 19.308], [-3.93, 3.411, 19.574], [-2.866, -2.057, 20.552], [-5.805, 1.508, 20.455], [-1.336, 2.353, 20.45]]}, "structure_relaxed_in_r2scan": {"lattice_angstrom": [[-1.553, 8.069, 0.0], [-6.212, -5.38, 0.0], [2.741, 1.372, 36.874]], "species": ["Pd", "Pd", "Pd", "In", "In", "In", "Pd", "Pd", "Pd", "In", "In", "In", "Pd", "In", "N", "N", "N", "N", "N", "N", "N", "Al", "Al", "Al", "Al", "Al", "Al", "Al", "N", "N", "N", "N", "N", "N", "N", "Al", "Al", "Al", "Al", "Al", "Al", "Al", "N", "N", "N", "N", "N", "N", "N", "Al", "Al", "Al", "Al", "Al", "Al", "Al", "N", "N", "N", "N", "N", "N", "N", "Al", "Al", "Al", "Al", "Al", "Al", "Al", "N", "N", "N", "N", "N", "N", "N", "Al", "Al", "Al", "Al", "Al", "Al", "Al", "N", "N", "N", "N", "N", "N", "N", "Al", "Al", "Al", "Al", "Al", "Al", "Al", "N", "N", "N", "N", "N", "N", "N", "Al", "Al", "Al", "Al", "Al", "Al", "Al", "N", "N", "N", "N", "N", "N", "N", "Al", "Al", "Al", "Al", "Al", "Al", "Al", "N", "N", "N", "N", "N", "N", "N", "Al", "Al", "Al", "Al", "Al", "Al", "Al", "Pd", "Pd", "Pd", "Pd", "Pd", "Pd", "In", "In", "In", "In", "In", "In", "Pd", "Pd", "Pd", "In", "In", "In", "Pd", "Pd", "Pd", "In", "In", "In", "Pd", "Pd", "Pd", "In", "In", "In"], "cartesian_positions_angstrom": [[-1.07, 0.133, -15.006], [-5.933, -0.867, -15.04], [-4.478, 3.866, -15.909], [-2.05, 2.803, -14.889], [-3.219, -1.641, -14.805], [-6.261, 1.91, -14.435], [-4.795, -3.506, -13.602], [-3.747, 0.743, -13.677], [-2.43, 5.507, -13.619], [-6.153, -0.468, -12.386], [-0.511, 0.224, -12.358], [-4.256, 3.096, -12.4], [-1.55, 2.726, -12.4], [-3.114, -1.851, -11.801], [-6.209, -0.011, -10.258], [-4.632, 2.708, -10.253], [-0.017, 0.012, -10.249], [-4.578, -2.648, -10.17], [-3.173, 5.416, -10.174], [-3.097, -0.09, -10.22], [-1.534, 2.689, -10.212], [-6.203, 1.802, -9.742], [-6.168, -3.541, -9.714], [-1.6, 4.489, -9.723], [-3.078, 1.743, -9.746], [-4.653, 4.457, -9.554], [-4.67, -0.881, -9.579], [-1.532, -0.89, -9.573], [-6.209, 1.795, -7.805], [-6.194, -3.581, -7.778], [-3.103, 1.778, -7.796], [-1.557, 4.491, -7.784], [-4.655, 4.466, -7.683], [-4.668, -0.882, -7.7], [-1.536, -0.886, -7.696], [-1.55, 2.689, -7.218], [-7.741, 2.706, -7.173], [-6.231, 0.012, -7.175], [-4.65, 2.662, -7.175], [-3.094, 5.376, -7.157], [-4.662, -2.688, -7.158], [-3.1, 0.01, -7.158], [-4.66, -2.687, -5.256], [-6.22, 0.006, -5.268], [-3.102, 0.003, -5.257], [-4.656, 2.677, -5.268], [0.012, 0.006, -5.267], [-1.552, 2.69, -5.29], [-3.101, 5.378, -5.256], [-6.213, -3.582, -4.686], [-1.552, 4.479, -4.686], [-4.66, -0.892, -4.688], [-6.21, 1.793, -4.679], [-1.546, -0.895, -4.688], [-3.099, 1.794, -4.685], [-4.658, 4.478, -4.691], [-6.212, -3.586, -2.781], [-1.553, 4.483, -2.781], [-4.659, -0.897, -2.781], [-6.212, 1.793, -2.781], [-1.553, -0.897, -2.781], [-3.106, 1.793, -2.781], [-4.659, 4.483, -2.781], [-4.659, -2.69, -2.193], [-6.212, 0.0, -2.193], [-3.106, 0.0, -2.193], [-4.659, 2.69, -2.193], [0.0, 0.0, -2.193], [-1.553, 2.69, -2.193], [-3.106, 5.38, -2.193], [-4.659, -2.69, -0.294], [-6.212, 0.0, -0.294], [-3.106, 0.0, -0.294], [-4.659, 2.69, -0.294], [0.0, 0.0, -0.294], [-1.553, 2.69, -0.294], [-3.106, 5.38, -0.294], [-6.212, -3.586, 0.294], [-1.553, 4.483, 0.294], [-4.659, -0.897, 0.294], [-6.212, 1.793, 0.294], [-1.553, -0.897, 0.294], [-3.106, 1.793, 0.294], [-4.659, 4.483, 0.294], [-6.212, -3.586, 2.193], [-1.553, 4.483, 2.193], [-4.659, -0.897, 2.193], [-6.212, 1.793, 2.193], [-1.553, -0.897, 2.193], [-3.106, 1.793, 2.193], [-4.659, 4.483, 2.193], [-4.659, -2.69, 2.781], [-6.212, 0.0, 2.781], [-3.106, 0.0, 2.781], [-4.659, 2.69, 2.781], [0.0, 0.0, 2.781], [-1.553, 2.69, 2.781], [-3.106, 5.38, 2.781], [-4.66, -2.692, 4.686], [-6.213, 0.003, 4.685], [-3.103, -0.003, 4.68], [-4.66, 2.689, 4.684], [-0.008, -0.001, 4.68], [-1.558, 2.691, 4.685], [-3.106, 5.386, 4.681], [-6.217, -3.591, 5.263], [-1.559, 4.487, 5.265], [-4.655, -0.894, 5.261], [-6.22, 1.801, 5.265], [-1.555, -0.895, 5.286], [-3.11, 1.785, 5.269], [-4.651, 4.484, 5.265], [-4.654, -0.895, 7.159], [-6.222, -3.591, 7.162], [-6.229, 1.81, 7.165], [-1.562, 4.491, 7.165], [-4.643, 4.483, 7.165], [-3.115, 1.777, 7.172], [-1.556, -0.894, 7.201], [-4.664, 2.687, 7.74], [-1.566, 2.692, 7.73], [-4.657, -2.697, 7.71], [-6.21, 0.01, 7.716], [-3.112, -0.01, 7.801], [-3.103, 5.386, 7.795], [-0.01, 0.009, 7.797], [-4.667, 2.682, 9.636], [-6.193, 0.022, 9.6], [-4.655, -2.718, 9.591], [-1.582, 2.707, 9.621], [-3.131, -0.028, 9.73], [-3.09, 5.381, 9.727], [-0.012, 0.036, 9.731], [-3.116, 1.796, 10.297], [-4.669, 4.467, 10.265], [-1.489, 4.495, 10.249], [-4.711, -0.961, 10.246], [-6.214, 1.791, 10.282], [-6.234, -3.511, 10.248], [-1.552, -0.889, 10.42], [-6.23, -1.794, 12.341], [-4.677, 2.654, 12.441], [-2.049, 1.751, 12.636], [-3.679, -2.659, 12.581], [-6.777, 0.838, 12.62], [-1.494, -0.913, 12.988], [-4.084, 0.029, 13.043], [-2.668, 4.43, 13.006], [-5.633, -4.466, 13.096], [-5.707, 1.777, 14.975], [-1.127, 2.611, 15.034], [-2.815, -2.062, 15.123], [-1.656, 5.325, 15.519], [-3.218, 0.746, 15.789], [-4.832, -3.766, 16.044], [-5.401, -0.994, 16.507], [-0.72, -0.212, 16.522], [-3.828, 3.368, 16.799], [-3.106, -2.062, 17.875], [-6.032, 1.686, 17.758], [-1.371, 2.228, 17.748], [-1.902, 5.173, 18.301], [-3.49, 0.646, 18.657], [-5.022, -3.837, 18.888], [-5.666, -1.094, 19.253], [-1.0, -0.319, 19.333], [-3.922, 3.478, 19.665], [-2.879, -2.004, 20.593], [-5.75, 1.564, 20.501], [-1.387, 2.397, 20.45]]}}], "notes_on_the_results": {"notes": ["the search could add or remove atoms at the chemical potentials given, as if from a reservoir, and the interface energy includes what that gained; had the two crystals been their only source, with pure elements left over, the same cells would give 2.08 J/m², or less if those elements reacted in turn"]}, "run_times": ["structure search with the learned potential PET-MAD, 3 runs (170 to 218 atoms): 680 to 1,144 s each on 16 vCPUs (AMD EPYC).", "r²SCAN relaxation in our DFT code, 3 runs (170 to 218 atoms): 216 to 491 s each on 16 vCPUs (Intel Xeon).", "r²SCAN single point in our DFT code (173 atoms): 2,397 s on 16 vCPUs (Intel Xeon).", "r²SCAN single point in our DFT code, 2 runs (170 to 218 atoms): 235 to 393 s each on 16 vCPUs (Intel Xeon)."]}